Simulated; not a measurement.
{"formula": "CsBrF4", "space_group": "Immm", "property": "lattice thermal conductivity", "of": {"temperature_K": 600}, "method": {"name": "the phonons' Boltzmann equation by relaxation times, with three-phonon and isotope scattering, and wave-like tunnelling between branches, on forces from r²SCAN", "program": "The DFT code and phono3py 4.13, with our own scripts for the force constants", "known_error": "In our tests near 300 K, some in PBEsol, crystals that were too anharmonic for this method or had imaginary modes came out at 0.3 to 4 times the measured value."}, "notes": ["The crystal is taken as perfectly ordered, and any mixing of its elements on one kind of site, as in a solid solution, would usually lower the conductivity, and greatly if their masses differ widely.", "An element's sites are numbered in the order in which the structure lists them.", "Wavevectors q are in the reciprocal axes of the conventional cell.", "The remaining notes are on the crystal's structure and ground state.", "The gap of a halide in r²SCAN is typically 25 to 35% too narrow, by our tests."], "caution": "Some of these results are doubtful; see the notes after them.", "values": {"conductivity_W_per_m_K": null}, "structure": {"cell": {"a": 5.538, "b": 6.924, "c": 12.302}, "sites": [["Cs", "4i", 0, 0, 0.2164], ["Br", "2b", 0, 0.5, 0.5], ["Br", "2d", 0.5, 0, 0.5], ["F", "4g", 0, 0.2247, 0], ["F", "4j", 0.5, 0, 0.3436], ["F", "8l", 0, 0.308, 0.3881]], "relaxed_in": "r²SCAN", "starting_structure": "a calculated one from the Materials Project"}, "ground_state": {"method": "r²SCAN", "program": "dft", "energy_above_hull_meV_per_atom": 0, "magnetic_order": "none"}, "notes_on_the_results": {"notes": ["The conductivity isn't settled, since the fitted force constants give imaginary phonons, among them one of 8i cm⁻¹ at q = (0, 1/6, 0) (in the Brillouin zone of Immm), moving the atoms mostly along c, with 47% of its kinetic energy on Cs, 31% on F (13% on F3) and 22% on Br (13% on Br1), which may be the fit's error or a real instability.", "With the imaginary modes simply left out, phono3py gives 0.56 W/(m K) at 600 K, as a mean over directions, with principal values from 0.44 to 0.65. That is by relaxation times and tunnelling, and without four-phonon scattering. It may be far off, and counts as no value. In our test in DFT, five real crystals with modes of up to 110i cm⁻¹ came out at 0.3 to 1.9 times their measured conductivities.", "A separate calculation of its harmonic spectrum, by frozen waves, found no imaginary mode at its own wavevectors."]}, "run_times": {"this_property": ["Drawing of randomly displaced supercells: 1 s on 4 vCPUs (Intel Xeon).", "r²SCAN single point, 58 runs: from 6 s (60 atoms, 4 k-points) to 12 s (36 atoms, 18 k-points) on 16 vCPUs (AMD EPYC), summing to 8.4 min.", "r²SCAN single point, 64 runs: from 10 s (36 atoms, 4 k-points) to 20 s (36 atoms, 2×2×2 k-mesh) on 4 vCPUs (AMD EPYC), summing to 16 min.", "r²SCAN DFPT permittivity and Born charges with their ground state (12 atoms, 48 k-points, further k-points of its own for the field's response): 10 s on 16 vCPUs (AMD EPYC).", "phono3py, harmonic phonons, after a fit of force constants to given forces (12 atoms, 630 q-points): 1.8 min on 16 vCPUs (AMD EPYC).", "phono3py, phonon Boltzmann transport by relaxation times with three-phonon scattering, after a fit of force constants to given forces (12 atoms, 630 q-points): 2.3 min on 16 vCPUs (Intel Xeon).", "Together these used 4.5 vCPU-hours."]}}